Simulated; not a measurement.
{"step": "Ru(dmbd)(CO)3* → Ru(dmbd)(CO)2* + CO*", "covered_by": "dmbd*, 2 in the cell, or 1.2 a nm²", "abbreviations": {"dmbd": "2,3-dimethylbutadiene, C6H10"}, "face": "RuAl(100)", "about": "Part of a network of reactions for the thermal atomic layer deposition of RuAl on itself. The slab was cut from the crystal at rev-vdW-DF2's lattice (a = 2.993 Å), and is 8.8 Å thick, with its lowest 57% of atoms held and Al outermost. In rev-vdW-DF2 it had the lowest surface energy of 8 endings of 5 low-index faces that aren't polar, each in its smallest cell, at chemical potentials midway between those of the film's equilibria with its two neighbouring solids. In rev-vdW-DF2's tests of this slab with Cl, CO and an adatom, a finer k-mesh than the energies' moved an energy of adsorption by up to 0.02 eV (0.9%), a wider cell (where the site was the same) by 0.02 eV (0.9%), and more held layers by 0.02 eV (1.2%), where the percentages are of those energies' mean size.", "method": "Plane-wave PAW DFT in our DFT code. rev-vdW-DF2 made the structures and vibrations, from starts that learned potentials proposed, and r²SCAN+rVV10, optB88-vdW and RPBE are single points on those structures. optB88-vdW is close kin to rev-vdW-DF2, so their agreement shows little. RPBE has no dispersion, so it binds large fragments too weakly, to the slab and to each other. A star marks what is adsorbed. Energies are electronic, with no zero-point energy unless they say so. PET-MAD ran with D3 dispersion. The slab is Al72Ru54, with its lowest 72 atoms held, in a cell of 1.61 nm² by 27.5 Å, with a dipole correction. Its k-mesh is 2×2 shifted for structures and 3×3 for energies, which are extrapolated from a Gaussian smearing of 0.2 eV. Each energy had a search for lower electronic states. rev-vdW-DF2's also tested for a magnet, and the other methods have spin only where it found one. In a bond or a structure the slab's atoms are marked (s) and the layer's (l), and z is from the slab's highest atom under the layer alone. Atoms count as bonded within 1.22 times the sum of their covalent radii plus 0.1 Å, and hollows of different stacking aren't told apart. Wavenumbers are with the slab held still, so by the reduced mass the stretch of a bond to one of its atoms is too low, by up to about half where that atom is much the lighter. The layer is held still too, so the stretch of a heavy atom's bond to one of its light atoms can be several times too low. The layer's copies are spectators, and whatever the equation names is added to them. Every structure has that same count, which stay whole on the slab but are arranged anew, and its energy is taken against the layer alone, as its own search arranged it, which needn't be the lowest way. What is added can squeeze the spectators into the rest of a small cell, which can cost more than on a wide face at this coverage. Only a metal atom that is added, bare or in a complex, may bond to spectators, and not if one of its ligands is their like. Any other bond to one counts as another species, and so as another step. Whether such a layer would form, or last at a process's temperature, isn't tested here. Each reactant and product is at its lowest found, in a cell of its own with the whole layer. But Ru(dmbd)(CO)3* was sought by landing the free molecule, so a lower form may lie behind a barrier. A path may pass through such a form, and the values still count from the given one.", "the_layer_alone_in_rev-vdW-DF2": {"copies_by_their_bonds": {"C to 1 Al (×2)": 2}}, "search": "The learned potential PET-MAD began 18 scans and 40 guesses with the bonds half made, tried tops in 160 further arrangements of the spectators, and refined the lowest. Another search began from a low pose of Ru(dmbd)(CO)3* that DFT had relaxed, and DFT also tried pulling that apart. DFT tried only the lowest few paths, and a lower one may exist. Moves between sites, of the spectators too, are taken to be faster than the step.", "known_errors": ["Against 15 barriers of small molecules on Ru, Rh, Ir and NiAl, derived from measurements (three are those of functionals that match molecular beams, one of them RPBE), the mean absolute error was 0.41 eV (46% of the mean size) in rev-vdW-DF2, 0.50 (55%) in r²SCAN+rVV10, 0.35 (39%) in optB88-vdW and 0.16 (18%) in RPBE. On average rev-vdW-DF2 put the 7 from the gas 0.56 eV (77%) too low, the 5 splittings on the surface 0.29 eV (31%) too low and the 3 recombinations 0.28 eV (22%) too high. In rev-vdW-DF2, 29 differences between them of over 0.2 eV (0.87 on average) were 58% off, and 86% had the right sign. So rev-vdW-DF2 missed our pass mark (0.2 eV and 25%, with differences under 50% off and 85% right in sign). RPBE met it. Trends between faces are barely tested. No measured case had a halogen, a precursor or a large ligand, or was on Mo or a silicide.", "In all 26 whole reactions that were checked against tabulated enthalpies (of metal halides, carbonyls and RuO₄), all four methods put the way from the gaseous precursor to the film too far uphill, by a mean 1.6 to 1.9 eV a molecule (47% to 57% of the mean size). Their spread doesn't show this error, and how it's shared among the steps is unknown.", "That check is of clean faces. Among spectators only two values were checked, water's binding among O on Ru and CO's barrier to burning among O on Rh (with 0.44 of a layer, against the measured 0.5), and the mean absolute error was 0.18 eV (20% of the mean size) in rev-vdW-DF2, 0.33 (37%) in r²SCAN+rVV10, 0.18 (21%) in optB88-vdW and 0.27 (30%) in RPBE. These are too few for a pass.", "A lower arrangement may exist. A fragment that is no step's reactant has seldom had such a start.", "Of 161 random states and tops on covered faces, a search twice as long from another seed found one lower by over 0.1 eV for 29 (18%), by 1.12 eV at most, and only a higher one for 25. It found one for 1 of the 2 that had none.", "In 14 random cases with no spin in the narrower cells, VASP's r²SCAN+rVV10 gave the saddles' heights over their two ends within 0.008 eV of this program's on average (1.0% of their mean size), and 0.04 eV at worst."], "outcome": "The top is a saddle that was converged on DFT's forces, with a negative curvature along its mode. DFT relaxations from its two sides gave the structures before and after it. Those could stop at 0.05 eV/Å, so either may be a shelf and no true minimum.", "top_above_the_reactants_eV": {"covered": {"rev-vdW-DF2": 0.91, "r²SCAN+rVV10": 0.97, "optB88-vdW": 1.0, "RPBE": 1.6, "range": "0.69 eV, 62% of their mean size (0.09 eV without RPBE)"}, "clean": {"rev-vdW-DF2": 0.83, "r²SCAN+rVV10": 0.89, "optB88-vdW": 0.89, "RPBE": 0.96}}, "top_above_the_free_molecule_eV": {"covered": {"rev-vdW-DF2": -0.39, "r²SCAN+rVV10": -0.35, "optB88-vdW": -0.59, "RPBE": 1.83, "range": "2.42 eV, 306% of their mean size (0.24 eV without RPBE)", "signs": "differ, but only by RPBE's"}, "clean": {"rev-vdW-DF2": -0.57, "r²SCAN+rVV10": -0.5, "optB88-vdW": -0.7, "RPBE": 1.1}}, "rise_of_the_top_from_the_clean_face_eV": {"rev-vdW-DF2": 0.18, "r²SCAN+rVV10": 0.14, "optB88-vdW": 0.11, "RPBE": 0.73, "range": "0.62 eV, 214% of their mean size (0.07 eV without RPBE)", "signs": "agree"}, "rates": {"about": "By transition-state theory, at kT/h over the highest in free energy of the top and the two sides, with no tunnelling, diffusion or count of equivalent paths. Where two fragments meet, a constant is per site, and is to be multiplied by both coverages. The adsorbate's atoms vibrate harmonically on a rigid slab, with imaginary modes and those under 50 cm⁻¹ raised to that, which understates the entropy of what is loosely bound. They leave out the layer's own vibrations and the entropy of its arrangements. The products apart have no energy here, so no rise to them is counted.", "°C": [200, 300, 400], "forward": {"rev-vdW-DF2_zero_point_change_to_the_top_eV": -0.03, "rev-vdW-DF2_prefactor_over_the_top_at_300_°C_per_s": "1.3e+11", "log10_rate_constant_per_s": {"rev-vdW-DF2": [1.8, 3.4, 4.6], "r²SCAN+rVV10": [1.2, 2.9, 4.1], "optB88-vdW": [0.8, 2.6, 3.8], "RPBE": [-5.5, -2.6, -0.6], "range": [7.3, 6.0, 5.2], "range_without_RPBE": [1.0, 0.8, 0.8]}}, "from_the_gas": {"about": "Of an ideal gas that is trapped at every collision, and then either leaves or takes this step, on 15 sites a nm². It assumes a free way to where the path begins, which may be a ready hole in the layer, so the real chance may be orders of magnitude lower.", "collisions_per_site_and_s_at_10_Pa": [4900.0, 4500.0, 4100.0], "log10_chance_per_collision_if_the_way_in_is_free": {"rev-vdW-DF2": [-3.4, -4.1, -4.5], "r²SCAN+rVV10": [-3.8, -4.4, -4.8], "optB88-vdW": [-1.3, -2.3, -3.0], "RPBE": [-27.0, -23.6, -21.1], "range": [25.7, 21.3, 18.1], "range_without_RPBE": [2.5, 2.1, 1.8]}}}, "in_rev-vdW-DF2": {"apart": {"Ru(dmbd)(CO)3*": "Ru to 1 Al; O to 1 Al (×2)"}, "along_the_path": {"before": {"eV_against_the_top_on_the_structures_mesh": -0.38, "parting_Ru1–C18_Å": 2.13, "bonded": "C to 1 Al; O to 1 Al (×2)"}, "top": {"eV_against_the_top_on_the_structures_mesh": 0.0, "parting_Ru1–C18_Å": 2.77, "bonded": "Ru to 1 Al; C to 3 Al and 1 Ru; O to 1 Al (×2)"}, "after": {"eV_against_the_top_on_the_structures_mesh": -0.09, "parting_Ru1–C18_Å": 3.42, "bonded": "Ru to 1 Al; C to 2 Al and 1 Ru; O to 1 Al (×2)"}}, "at_the_top": {"bonds_to_the_slab_Å": {"Ru1–Al(s)": [2.66], "C18–Al(s)": [1.95, 2.31, 2.48], "C18–Ru(s)": [2.31], "O19–Al(s)": [1.83], "O21–Al(s)": [2.0]}, "own_bonds_Å": {"Ru1–C2": 2.26, "Ru1–C5": 2.24, "C2–C5": 1.44, "C5–C6": 1.5, "Ru1–C10": 2.18, "C5–C10": 1.43, "Ru1–C11": 2.16, "C10–C11": 1.45, "C10–C14": 1.5, "C18–O19": 1.33, "Ru1–C20": 1.82, "C20–O21": 1.21, "Ru1–C22": 1.93, "C22–O23": 1.16}, "bader_charge_e": -2.57, "bader_charges_e": {"Ru1": 0.4, "C2": -0.2, "C5": -0.07, "C6": 0.04, "C10": -0.08, "C11": -0.2, "C14": 0.04, "C18": -0.33, "O19": -1.29, "C20": 0.71, "O21": -1.32, "C22": 0.9, "O23": -1.13}, "work_function_eV": {"the_layer_alone": 3.51, "with_it": 3.71}, "wavenumbers_cm-1": "35 44 61 69 77 86 98 109 138 162 173 184 192 203 230 254 287 310 324 405 412 431 443 457 462 489 496 514 518 537 550 590 599 712 723 818 853 904 916 978 981 1006 1018 1024 1068 1170 1239 1312 1361 1367 1402 1420 1424 1439 1443 1449 1461 1691 1958 2907 2920 2926 2934 2990 2997 3023 3030 3042 3083", "to_the_nearest_spectators_Å": ["H13–H(l) 2.15", "O21–H(l) 2.30"], "structure_Å": "Ru1 0.00 0.00 2.70; C2 1.40 -1.76 2.85; H3 1.11 -2.52 2.11; H4 2.49 -1.65 2.96; C5 0.63 -1.66 4.06; C6 1.30 -1.49 5.39; H7 1.39 -2.47 5.89; H8 2.31 -1.09 5.27; H9 0.74 -0.83 6.07; C10 -0.79 -1.64 3.90; C11 -1.25 -1.75 2.52; H12 -0.82 -2.54 1.89; H13 -2.33 -1.61 2.37; C14 -1.76 -1.50 5.04; H15 -2.73 -1.13 4.68; H16 -1.93 -2.48 5.52; H17 -1.40 -0.81 5.82; C18 0.51 1.99 0.83; O19 0.09 3.10 1.45; C20 -1.40 1.11 2.32; O21 -2.30 1.74 1.82; C22 1.13 1.32 3.54; O23 1.74 2.09 4.15; Al(s) -0.08 -0.29 0.06; Ru(s) -0.11 1.79 -1.38; Al(s) -0.18 3.98 -0.13; Al(s) 2.15 1.73 -0.17; Al(s) -2.32 1.83 -0.18; H(l) -3.39 -3.40 2.87; H(l) -4.37 2.71 2.10"}}, "notes": ["Ru(dmbd)(CO)3* is bound differently on the clean face (Ru to 1 Al; C to 1 Al; O to 1 Al (×2)), so the two faces' values are of unlike states.", "In RPBE the reactant lies above the free molecule at this structure, so barriers and rates from that state mean little there."], "doubts": ["The barrier to getting through the layer from the gas has no estimate here, and may be what limits this step.", "Some of these results are doubtful; see the notes after them."], "notes_on_the_results": {"doubts": ["On a rigid slab the saddle has no imaginary mode, so its lowest one is left out of the rates."]}, "run_times": ["a search for a fragment's layers with the learned potential PET-MAD (270 atoms): 7,916 s on 16 vCPUs (AMD EPYC).", "anneals by molecular dynamics, and relaxations with a learned potential, and not DFT (158 atoms): 130 s on one shared H100.", "relaxations with a learned potential, and not DFT (158 atoms): 2 s on one shared H100.", "rev-vdW-DF2 relaxation of a slab in our DFT code, 4 runs (158 atoms): 211 to 462 s each on 16 vCPUs (AMD EPYC).", "rev-vdW-DF2 single point on a slab in our DFT code, with a search for lower electronic states, 3 runs (158 to 181 atoms): 65 to 395 s each on 16 vCPUs (AMD EPYC).", "a search for a fragment's poses with the learned potential PET-MAD (149 atoms): 1,416 s on 16 vCPUs (AMD EPYC).", "a search for a step's saddles with the learned potential PET-MAD, 3 runs (149 to 181 atoms): 5,298 to 6,194 s each on 16 vCPUs (AMD EPYC, Intel Xeon).", "a search for a fragment's poses among spectators with the learned potential PET-MAD (181 atoms): 1,184 s on 16 vCPUs (AMD EPYC).", "rev-vdW-DF2 search for a saddle and its ends in our DFT code, with the learned potential PET-MAD choosing the steps, 3 runs (181 atoms): 1,010 to 7,225 s each on 16 vCPUs (AMD EPYC, Intel Xeon).", "r²SCAN+rVV10 single point on a slab in our DFT code, with a search for lower electronic states, 2 runs (158 to 181 atoms): 260 to 341 s each on 16 vCPUs (AMD EPYC).", "optB88-vdW single point on a slab in our DFT code, with a search for lower electronic states, 2 runs (158 to 181 atoms): 113 to 183 s each on 16 vCPUs (AMD EPYC, Intel Xeon).", "RPBE single point on a slab in our DFT code, with a search for lower electronic states, 2 runs (158 to 181 atoms): 80 to 81 s each on 16 vCPUs (AMD EPYC).", "rev-vdW-DF2 force constants of an adsorbate by finite differences in our DFT code, 4 runs (181 atoms): 1,015 to 1,905 s each on 16 vCPUs (AMD EPYC, Intel Xeon)."]}